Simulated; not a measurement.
{"material": "amorphous Si₅₈Y₃₇Al₅ oxynitride with 44% N", "nominal_atomic_percent": {"Al": 2.03, "N": 26.17, "O": 33.3, "Si": 23.51, "Y": 15.0}, "how_its_cells_were_made": "The learned potential PET-MAD-S 1.6 cooled 6 melts of about 99 atoms (starting temperature 3800 to 4300 K) at 84 to 94 K/ps, with its pressure corrected to DFT's, to 45% of their starting temperature, and then to 300 K in a few ps. VASP, in r²SCAN+rVV10 without spin, then relaxed each glass's atoms and volume at 0 K. Springs kept the hot anions from pairing. So fast a quench leaves more disorder than a real glass has, and the composition may really crystallise or unmix.", "cell": "Number 1 of 6. One cell's values scatter about the glass's.", "atoms_in_the_cell": {"Al": 2, "N": 27, "O": 33, "Si": 24, "Y": 15}, "structure": {"method": "A learned potential's quench, last relaxed in r²SCAN+rVV10 by our DFT code.", "cubic_cell_side_angstrom": 10.724, "positions_angstrom": {"Al": [[3.42, 2.5, 8.99], [9.09, 4.69, 0.47]], "N": [[1.52, 1.76, 2.01], [3.48, 6.59, 9.33], [2.84, 3.91, 10.15], [6.78, 10.27, 8.43], [9.81, 0.51, 1.39], [5.73, 4.47, 7.95], [10.36, 0.98, 4.13], [10.64, 8.27, 5.41], [9.45, 0.28, 9.42], [9.16, 3.16, 5.39], [10.39, 3.65, 1.2], [9.31, 9.84, 7.27], [8.08, 2.22, 7.87], [2.26, 4.56, 2.15], [10.23, 8.26, 9.41], [7.36, 4.33, 1.07], [0.14, 5.17, 6.13], [1.28, 2.66, 5.98], [3.36, 2.42, 4.15], [3.83, 2.46, 7.13], [7.27, 1.12, 0.36], [1.03, 9.7, 3.06], [1.21, 9.79, 7.89], [6.17, 2.73, 5.81], [0.04, 3.31, 8.41], [4.74, 5.51, 0.88], [4.11, 0.32, 2.2]], "O": [[2.05, 10.09, 10.49], [2.78, 7.84, 6.19], [6.31, 9.45, 2.55], [7.78, 5.14, 6.0], [0.86, 7.52, 1.11], [5.6, 10.57, 4.67], [7.33, 1.71, 3.46], [9.16, 5.87, 4.07], [8.89, 3.15, 10.14], [0.45, 3.61, 3.74], [4.18, 2.89, 1.67], [6.0, 5.02, 3.3], [4.46, 8.37, 0.52], [3.79, 8.91, 3.62], [9.36, 6.37, 0.27], [2.99, 0.32, 5.83], [0.87, 6.01, 9.62], [7.82, 8.6, 5.33], [2.34, 6.85, 3.85], [8.34, 4.87, 8.49], [4.86, 1.82, 9.68], [7.78, 0.69, 6.08], [4.21, 4.73, 5.76], [8.71, 8.61, 2.78], [4.93, 7.18, 5.04], [6.18, 7.07, 9.87], [9.13, 7.21, 7.23], [2.1, 1.36, 9.03], [6.87, 6.98, 1.97], [3.94, 10.18, 8.54], [6.59, 6.88, 7.29], [7.83, 9.21, 0.37], [2.14, 4.92, 7.71]], "Si": [[7.44, 8.49, 1.81], [9.18, 8.47, 6.21], [6.26, 5.42, 1.72], [9.36, 4.91, 5.37], [0.84, 3.96, 7.12], [3.44, 7.7, 4.68], [0.97, 3.47, 2.16], [10.41, 9.73, 8.63], [2.38, 10.43, 8.93], [5.01, 3.61, 6.68], [4.69, 6.93, 10.49], [4.91, 10.08, 3.3], [7.11, 5.35, 7.51], [9.13, 3.38, 8.56], [7.77, 2.34, 6.14], [8.22, 0.35, 7.92], [0.33, 0.43, 2.61], [3.48, 4.29, 1.02], [0.0, 7.13, 10.52], [2.36, 5.34, 9.35], [10.64, 2.47, 4.83], [8.61, 0.1, 0.22], [2.87, 1.94, 5.75], [3.21, 1.72, 2.53]], "Y": [[8.49, 2.38, 1.87], [0.72, 7.19, 7.32], [6.57, 3.07, 9.94], [2.53, 8.99, 1.49], [5.44, 10.52, 10.36], [5.21, 0.33, 6.85], [7.81, 8.11, 8.9], [5.6, 2.9, 3.66], [4.42, 6.53, 7.26], [10.7, 7.61, 3.27], [0.37, 1.94, 10.36], [0.98, 10.17, 5.49], [6.99, 6.71, 4.52], [7.95, 10.48, 4.09], [2.37, 4.7, 4.42]]}}, "density": {"method": "The volume that VASP's r²SCAN+rVV10 gave after the learned potential's quench.", "known_error": "It was 4% from the measured density (root mean square) in 45 oxide glasses and dense films.", "g_per_cm3": 4.0}, "thermal_conductivity": {"method": "Calculated by the harmonic theory of Allen and Feldman, in r²SCAN+rVV10 without spin, by our plane-wave PAW DFT code. That relaxed the cell's atoms again at its volume, to 0.003 eV/Å, and found its force constants by perturbation theory, at 500 eV and Γ. They were interpolated to 4×4×4 wavevectors, with the long-ranged forces of the Born charges. A mode's diffusivity sums its couplings to the others by the heat flux, and we gave that sum's delta function a Gaussian's standard deviation of 1.4 meV, which is four spacings of the lower half of the modes. The modes have Bose–Einstein statistics, and the structure is frozen at every temperature. Anharmonicity, the long free paths of sound waves, any electrons' heat and a film's interfaces are left out.", "known_error": "It usually reads low, and it failed its check on films. For about 55 bulk oxide glasses at room temperature, it gave a median 0.8 of the measured value, and 0.65 to 1.1 for eight in ten. About a quarter of those were measured as diffusivities, which we multiplied by our own heat capacities. For 19 oxide and nitride films the median was 0.8 too, but that range was 0.5 to 1.6, and it predicted the changes between one laboratory's films no better than assuming none. In–Zn and In–Ga–Zn oxides read 0.45 to 0.75, and no oxide of Hf or Zr could be checked. Other temperatures are nearly unchecked, and the cold values can be much lower still, as Si₃N₄'s was at 100 K.", "at_300_k_w_per_m_k": 0.908, "along_x_y_and_z_at_300_k_w_per_m_k": [1.02, 0.851, 0.851], "by_temperature_w_per_m_k": {"100 K": 0.41, "150 K": 0.596, "200 K": 0.733, "250 K": 0.833, "300 K": 0.908, "400 K": 1.01, "500 K": 1.07, "600 K": 1.1}}, "dielectric_response": {"method": "Perturbation theory in r²SCAN+rVV10 by our DFT code, on a shifted 2×2×2 mesh, with the ions' part from the harmonic modes at Γ. One soft mode can dominate that part in a cell.", "known_error": "These weren't themselves checked against measurements. In 356 oxide cells both constants were a median 2% above those of a method in VASP, whose static constant erred by about 25% against measured oxides. That one was 1.6 to 1.8 times too high for five of nine films with much La or Zr, and only 0.4 to 0.6 of the four highest measured constants, those of Nb₂O₅, SrTa₂O₆, LaLuO₃ and a bismuth borate.", "electronic_dielectric_constant": 3.89, "static_dielectric_constant": 13.4, "mean_born_charges_e": {"Al": 2.82, "N": -2.5, "O": -2.16, "Si": 3.22, "Y": 3.73}}, "run_times": ["r²SCAN+rVV10 relaxation, perturbation theory with a field and Allen–Feldman sums in our DFT code (101 atoms): 424 s on 16 vCPUs (AMD EPYC)."]}